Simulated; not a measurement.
{"formula": "Eu3Ga2", "space_group": "C2/c", "property": "magnetic moments under pressure", "method": {"name": "r²SCAN, from cells of slightly less and more volume with the shape and atoms relaxed, at 0 K", "program": "dft", "known_error": "In our tests of r²SCAN on three strongly magnetic metals, the net moment's fall with pressure was within 12% of the measured one in two of them, but three times too small in YFe₂, and in 29 crystals whose d ln m/d ln V was 1 or more, another meta-GGA found no magnetic order in half, and typically differed by a factor of two in the rest."}, "notes": ["The remaining notes are on the crystal's structure and ground state.", "r²SCAN puts Eu's filled 4f levels too high, which narrows the gap of a compound of divalent Eu or closes it, and its volume can be 5% too small.", "r²SCAN can choose the wrong magnetic order in a metal."], "caution": "The crystal's structure or ground state is in some doubt; see the notes after the results.", "values": {"log_moment_slope_with_log_volume": 0.06, "hydrostatic_bulk_modulus_GPa": 33.4}, "structure": {"cell": {"a": 8.487, "b": 8.438, "c": 8.414, "beta": 109.12}, "sites": [["Eu", "4e", 0, 0.1713, 0.25], ["Eu", "8f", 0.1981, 0.4619, 0.9656], ["Ga", "8f", 0.0944, 0.2062, 0.6607]], "relaxed_in": "r²SCAN", "starting_structure": "a measured one from the Crystallography Open Database"}, "ground_state": {"method": "r²SCAN", "program": "dft", "energy_above_hull_meV_per_atom": 0, "magnetic_order": "antiferromagnetic"}, "notes_on_the_results": {"notes": ["With 2% less and more volume (steps of 0.02 in ln V), and the shape and atoms relaxed, in the same magnetic order, the pressure changes by +0.69 and −0.64 GPa, which is a bulk modulus of 33.4 GPa. Each 1% of volume changes a by 0.35%, b by 0.40% and c by 0.26%, and the angles too.", "The integral of the spin density's size, which is 4.42 μB per atom, changes by −0.13% when squeezed and by +0.13% when stretched, so d ln m/d ln V is 0.06.", "The remaining notes are on the crystal's structure and ground state.", "Its volume ends 6% smaller than in the measured structure from which it began, which is beyond the usual error.", "Learned potentials relaxed some other structures of this formula and put them higher, and DFT didn't calculate them, so one may still be lower.", "In its magnetic order, a distortion strains the crystal by up to 0.5% and shifts atoms by up to 0.02 Å, which is averaged out in the structure that is given."]}, "run_times": {"this_property": ["r²SCAN relaxation in a fixed cell, 11 runs (20 atoms, 168 k-points, spin-polarised): from 2.2 min (3 steps) to 14 min (5 steps) on 16 vCPUs, summing to 65 min."]}}